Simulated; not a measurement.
{"property": "core-level binding energies and their shifts (XPS)", "surface": "bare Cu(111)", "species": "GeBr4 (germanium tetrabromide), after a reaction on the surface. It is split into Br2Ge (bonded to the surface's Cu) and 2 × Br (bonded to the surface's Cu). Within the adsorbate 2 Br–Ge bonds opened.", "structure_from": "r²SCAN+rVV10 in our DFT code relaxed it, after a search with a learned potential. That search was for the whole adsorbate and met this product on the way, so other products may lie lower, and the barrier to it wasn't calculated. In that functional it lies at -4.03 eV from the clean slab and the free adsorbate.", "series": ["Core levels of the products of the adsorption of compounds of Ge on bare Cu(111), changing the ligands", "Core levels of the products of the adsorption of the compounds MBr4 on bare Cu(111), changing the central atom M", "Core levels of the products of the adsorption of GeBr4 on the metals, nitrides and oxides that meet in selective deposition, changing the surface"], "slab": "The slab was cut from the bulk crystal, with 4 atomic layers. The lowest 2 are held at the bulk's places. Here its cell has 64 Cu, Ge and 4 Br in all, on 0.88 nm², which makes 1.14 of the added species per nm².", "definition": "A binding energy is the energy that takes one electron out of that atom's core shell, with the other electrons relaxed and the nuclei held, as in the main line of an X-ray photoelectron spectrum (XPS). It counts from the Fermi level. For a shift from a gas, the clean face's work function is added. A shift is this line less the other, so that a positive one is a higher binding energy. Its initial-state part is the change in the depth of the shell's Kohn–Sham level without a hole, and its final-state part is the rest, which is negative where the hole is better screened. Satellites, multiplets and vibrations are left out.", "method": "Plane-wave PAW DFT in VASP 6.6.1, in r²SCAN, RPBE and PBEsol, all on that one structure, with a cutoff of 450 eV, real-space projectors, Gaussian smearing of 0.15 eV, a shifted 4×4 mesh, and the Coulomb kernel cut off across the vacuum. The PAW files are Cu, Ge_d and Br_GW. Each energy is the difference of two self-consistent total energies, with and without the hole (ΔSCF). The hole is spherical and has no spin, and the rest of the core is frozen. The runs have no spin. The electron goes to the Fermi level. Our own classical correction, for a charge and its mirror image with the calculated dipole, takes out the repulsion of the hole's periodic images. Ge's 3d shell is in the valence, so a hole in its 3p shell stands in for one in 3d. Charges are Bader's, from critic2, and count the hole's own. They're only a rough guide to a shift, since a hole makes its atom's basin swell, and the border between two atoms of one element moves easily. So a species' gain of Bader electrons overstates what the hole draws from the slab, most of all where its atom is bonded to the surface. A bond here is a distance within about 0.4 Å of the sum of two covalent radii.", "scale": "The calculation gives only differences, so each functional is made to match one measured line of each element, which no shift depends on: Ge 3d5/2 at 36.85 eV in GeH4 gas (our estimate from the unresolved doublet's 36.9 eV in Perry and Jolly, 1973, on a later calibration); Br 3d5/2 at 77.36 eV in HBr gas (as given by Beach, 1985); Cu 2p3/2 at 932.7 eV from the Fermi level in copper (as given by the X-Ray Data Booklet).", "known_errors": "Our lab check was on faces of metals, clean and with atoms or small molecules. r²SCAN missed 19 measured shifts of the substrate's own top atoms by 0.07 eV on average, or 20% of their mean size (RPBE by 0.06 eV and PBEsol by 0.06 eV), and by 0.1 at most, and had the right sign in 15 of the 15 of 0.2 eV or more. It missed 34 binding energies by 0.20 eV on average, or 0.05% (RPBE by 0.26 eV and PBEsol by 0.27 eV), and by 0.7 at most. In a change of those from one species or surface to another it missed by 0.29 eV, or 23% of the changes' mean size. That met our own marks. It had no case like this one, with such a species on this sort of substrate, so these values' errors may be larger. On the molecules by which we chose the PAW files, r²SCAN's shifts differed on average from those of all-electron PySCF, whose whole core relaxes, by 0.04 eV for Ge (1%; 5 molecules; 0.10 eV in the final-state part alone), 0.08 eV for Br (3%; 4 molecules; 0.01 eV in the final-state part alone) and 0.09 eV for Cu (16%; 3 molecules; 0.10 eV in the final-state part alone). In tests on Al, Cu or Ru, a line moved by 0.02 eV on average and 0.07 at most with the holes twice as far apart, at the same coverage (6 holes, in PBEsol); by 0.01 eV on average and 0.02 at most with a finer k-mesh (6 holes, in PBEsol); by 0.04 eV on average and 0.14 at most with a cutoff of 600 eV and exact projectors (6 holes, in r²SCAN). At the top of a tall species the holes' distance moved one by 0.11 eV. No thicker slab of a metal was tested. No shift of a surface species from a free molecule was checked against measurements, and such a one also has the error of the face's vacuum level. The lines are for this coverage, and include the field of the species in the other cells. In three PBEsol tests outside metals, a quarter of the coverage moved a line by 0.14 to 0.37 eV, or 14 to 27% of the species' change to the vacuum level. A line also depends on its structure: bonds 0.02 Å shorter moved one molecule's Hf 4f by 0.22 eV.", "substrate": {"about": "Its own lines are of a hole in a supercell of 64 atoms of the bulk crystal, at the slab's calculated lattice. The scales' crystals have lattices of their own, so even a pure metal's line can differ a little from the one that sets its scale.", "binding_energy_eV": {"Cu 2p3/2": {"r²SCAN": 932.8, "RPBE": 932.81, "PBEsol": 932.81}}, "clean_face's_work_function_eV": {"r²SCAN": 4.85, "RPBE": 4.61, "PBEsol": 4.92}, "work_function_with_the_species_in_r²SCAN_eV": 4.81}, "lines": [{"line": "Ge 3d5/2", "atom": "Ge1", "which_is": "Ge in Br2Ge, bonded to 2 Br, and to 3 Cu of the surface", "atoms_like_it_with_itself": 1, "bond_lengths_ang": {"Br": [2.68, 2.75], "surface Cu": [2.37, 2.65, 2.78]}, "height_over_the_clean_face's_outermost_heavy_atom_ang": 2.1, "binding_energy_eV": {"r²SCAN": 29.53, "RPBE": 29.66, "PBEsol": 29.66}, "shifts": [{"from": "free GeBr4's Ge bonded to 4 Br", "eV": {"r²SCAN": -4.46, "RPBE": -4.35, "PBEsol": -4.11}, "initial-state_part_in_r²SCAN_eV": -1.56, "final-state_part_in_r²SCAN_eV": -2.9}], "in_r²SCAN": {"bader_charge_without_and_with_the_hole_e": [0.55, 0.27], "species'_gain_of_bader_electrons_with_the_hole": 1.17, "correction_for_the_hole's_images_already_included_eV": 0.0}}, {"line": "Br 3d5/2", "atom": "Br2", "which_is": "Br, bonded to 3 Cu of the surface", "atoms_like_it_with_itself": 2, "bond_lengths_ang": {"surface Cu": [2.49, 2.51, 2.52]}, "height_over_the_clean_face's_outermost_heavy_atom_ang": 2.0, "binding_energy_eV": {"r²SCAN": 68.69, "RPBE": 68.79, "PBEsol": 68.77}, "shifts": [{"from": "free GeBr4's Br bonded to Ge", "eV": {"r²SCAN": -2.85, "RPBE": -2.9, "PBEsol": -2.69}, "initial-state_part_in_r²SCAN_eV": -0.21, "final-state_part_in_r²SCAN_eV": -2.64}], "in_r²SCAN": {"bader_charge_without_and_with_the_hole_e": [-0.45, 0.03], "species'_gain_of_bader_electrons_with_the_hole": 0.65, "correction_for_the_hole's_images_already_included_eV": -0.01}}, {"line": "Br 3d5/2", "atom": "Br3", "which_is": "Br in Br2Ge, bonded to Ge, and to 3 Cu of the surface", "atoms_like_it_with_itself": 2, "bond_lengths_ang": {"Ge": [2.75], "surface Cu": [2.56, 2.62, 2.78]}, "height_over_the_clean_face's_outermost_heavy_atom_ang": 2.2, "binding_energy_eV": {"r²SCAN": 68.89, "RPBE": 68.99, "PBEsol": 68.97}, "shifts": [{"from": "free GeBr4's Br bonded to Ge", "eV": {"r²SCAN": -2.65, "RPBE": -2.7, "PBEsol": -2.49}, "initial-state_part_in_r²SCAN_eV": 0.2, "final-state_part_in_r²SCAN_eV": -2.85}], "in_r²SCAN": {"bader_charge_without_and_with_the_hole_e": [-0.44, 0.01], "species'_gain_of_bader_electrons_with_the_hole": 0.72, "correction_for_the_hole's_images_already_included_eV": -0.01}}, {"line": "Cu 2p3/2", "atom": "Cu4", "which_is": "surface Cu bonded to 9 Cu, and to Br and Ge of the species", "atoms_like_it_with_itself": 2, "bond_lengths_ang": {"Cu": "2.49 to 2.56", "species Br": [2.57], "species Ge": [2.78]}, "height_over_the_clean_face's_outermost_heavy_atom_ang": 0.0, "binding_energy_eV": {"r²SCAN": 932.83, "RPBE": 932.82, "PBEsol": 932.83}, "shifts": [{"from": "the substrate's own line", "eV": {"r²SCAN": 0.03, "RPBE": 0.01, "PBEsol": 0.02}, "initial-state_part_in_r²SCAN_eV": -0.11, "final-state_part_in_r²SCAN_eV": 0.14}], "in_r²SCAN": {"bader_charge_without_and_with_the_hole_e": [0.07, 0.58], "range_of_the_like_atoms'_initial-state_shifts_from_this_one_eV": [0.0, 0.08], "correction_for_the_hole's_images_already_included_eV": 0.0}}, {"line": "Cu 2p3/2", "atom": "Cu5", "which_is": "surface Cu bonded to 9 Cu, and to Br of the species", "atoms_like_it_with_itself": 10, "bond_lengths_ang": {"Cu": "2.48 to 2.57", "species Br": [2.78]}, "height_over_the_clean_face's_outermost_heavy_atom_ang": 0.0, "binding_energy_eV": {"r²SCAN": 932.63, "RPBE": 932.63, "PBEsol": 932.62}, "shifts": [{"from": "the substrate's own line", "eV": {"r²SCAN": -0.18, "RPBE": -0.18, "PBEsol": -0.19}, "initial-state_part_in_r²SCAN_eV": -0.34, "final-state_part_in_r²SCAN_eV": 0.16}], "in_r²SCAN": {"bader_charge_without_and_with_the_hole_e": [0.06, 0.55], "range_of_the_like_atoms'_initial-state_shifts_from_this_one_eV": [-0.05, 0.05], "correction_for_the_hole's_images_already_included_eV": 0.0}}, {"line": "Cu 2p3/2", "atom": "Cu6", "which_is": "surface Cu bonded to 9 Cu, and to Ge of the species", "atoms_like_it_with_itself": 1, "bond_lengths_ang": {"Cu": "2.45 to 2.52", "species Ge": [2.37]}, "height_over_the_clean_face's_outermost_heavy_atom_ang": -0.1, "binding_energy_eV": {"r²SCAN": 933.12, "RPBE": 933.12, "PBEsol": 933.12}, "shifts": [{"from": "the substrate's own line", "eV": {"r²SCAN": 0.32, "RPBE": 0.31, "PBEsol": 0.31}, "initial-state_part_in_r²SCAN_eV": 0.42, "final-state_part_in_r²SCAN_eV": -0.1}], "in_r²SCAN": {"bader_charge_without_and_with_the_hole_e": [-0.13, 0.36], "correction_for_the_hole's_images_already_included_eV": 0.0}}], "agreement_of_the_functionals": {"shifts_whose_sign_they_agree_on": 5, "shifts_whose_sign_they_disagree_on": 0, "other_shifts_within_0.1_eV_of_zero_in_one_or_more": 1, "their_mean_span": "0.13 eV, or 8% of the shifts' mean size"}, "clean_face's_top_atoms'_binding_energies_in_r²SCAN_eV": ["Cu bonded to 9 Cu, 0.0 Å deep: 932.48", "Cu bonded to 12 Cu, 2.0 Å deep: 932.77"], "structure": {"about": "In Å, with z along the outward normal. The atoms with lines are numbered, and the rest of the species and the slab's nearest atoms follow.", "cell_ang": [[10.07, 0.0, 0.0], [-5.035, 8.721, 0.0], [0.0, 0.0, 19.0]], "atoms": ["Ge1 0.00 0.00 0.00", "Br2 -2.37 3.93 -0.04", "Br3 -0.90 -2.59 0.11", "Cu4 1.40 -1.19 -2.09", "Cu5 -2.39 -3.41 -2.09", "Cu6 0.14 0.99 -2.15", "Br 2.58 -0.70 0.15", "Br -3.66 0.21 -0.04", "Cu -1.13 1.70 -4.12", "Cu 1.42 1.69 -4.14", "Cu -1.08 3.15 -2.06", "Cu -4.87 -3.40 -2.13", "Cu 1.41 -2.67 -4.09", "Cu 0.16 -0.50 -4.14", "Cu -3.62 -2.65 -4.11", "Cu -2.36 5.34 -2.09", "Cu -3.63 -5.57 -2.11", "Cu -1.14 -5.57 -2.12", "Cu -1.09 -1.20 -2.09", "Cu -2.36 -4.84 -4.15", "Cu -2.36 0.97 -2.06", "Cu 2.67 -0.48 -4.13", "Cu 2.65 1.00 -2.07", "Cu -3.65 -1.24 -2.08", "Cu 3.92 -1.21 -2.11", "Cu -3.65 3.15 -2.07", "Cu 0.13 -3.41 -2.08", "Cu -1.11 -2.67 -4.13", "Cu -4.92 1.00 -2.08", "Cu -4.89 -4.86 -4.13", "Cu -2.36 -0.49 -4.12", "Cu -6.15 -2.67 -4.12"]}, "run_times": ["the ground state of a slab in VASP, in PBEsol and then RPBE and then r²SCAN (69 atoms): 1,976 s on 16 vCPUs (AMD EPYC).", "a core hole of a slab in VASP, in PBEsol and then RPBE and then r²SCAN, 6 runs (69 atoms): 1,436 to 2,197 s each on 16 vCPUs (AMD EPYC, Intel Xeon)."]}